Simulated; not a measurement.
{"formula": "Ba3MgNb2O9", "space_group": "P-3m1", "property": "point defect", "of": {"defect": "F on O's site", "site": ["O", "6i", 0.1718, 0.8282, 0.6745]}, "method": {"name": "HSE06 supercell at one k-point, with the atoms held where r²SCAN left them after a search in PBEsol, and corrected for its size", "program": "VASP 6.6.1, with our DFT code for the band gap and the permittivities, and pydefect 0.10.1 for the correction", "known_error": "Twenty donors' levels were 0.13 eV from measured ones on average, but the eight deeper than 0.1 eV were 0.3 off and the worst 1.2."}, "notes": ["Charges from +1 to −1 were calculated, in a supercell of 90 atoms whose images lie 10.0 Å apart. There, at one mean-value k-point, away from Γ, VASP relaxed nine defect structures with PBEsol, and then, with r²SCAN, the best at each charge that the defect held. A relaxation stops, often at its first step in the second functional, once it is predicted to gain under 4 meV more in the first or 8 meV in the second, and that gain is counted. One that runs out of steps may have up to 50 meV left. The size correction (after Kumagai and Oba) uses a static permittivity of 27 to 45 by axis. Of two sites it is on the one that is lowest at a charge of +1, by 0.26 eV in PBEsol. Its other charges were started only there, and on another site its levels may differ.", "Only the nearest neighbours are listed, so longer bonds may be left out.", "In such a compound of Nb, HSE06's gap may be too wide as well as too narrow, and the levels' depths err with it.", "The remaining notes are on the crystal's structure and ground state.", "In a wide-gap oxide of Ti, V, Nb, Ta, Mo or W, the gap in r²SCAN is typically 0 to 15% below the measured edge of absorption, by our tests."], "caution": "Some of these results are doubtful; see the notes after them.", "values": {"host_band_gap_eV": 4.27, "stable_charges": [1, 0], "further_charges_may_be_stable": true, "transition_levels": [{"charges": "+1/0", "above_valence_band_eV": 3.96, "below_conduction_band_eV": 0.31}]}, "structure": {"cell": {"a": 5.785, "c": 7.1}, "sites": [["Ba", "1a", 0, 0, 0], ["Ba", "2d", "1/3", "2/3", 0.3331], ["Mg", "1b", 0, 0, 0.5], ["Nb", "2d", "1/3", "2/3", 0.8212], ["O", "3e", 0.5, 0, 0], ["O", "6i", 0.1718, 0.8282, 0.6745]], "relaxed_in": "r²SCAN", "starting_structure": "a measured one from the Crystallography Open Database"}, "ground_state": {"method": "r²SCAN", "program": "our DFT code", "energy_above_hull_meV_per_atom": 0, "magnetic_order": "none"}, "notes_on_the_results": {"notes": ["VASP then ran HSE06 on two of the defect's structures and on the perfect cell, with the atoms held. Those are the states that were stable in r²SCAN or might become so, and the hybrid hasn't tested any other charge. The valence-band top is the perfect cell's highest level, moved by r²SCAN's step from its k-point to the true top, and the gap of 4.3 eV is HSE06's by our DFT code.", "As the Fermi level rises through the gap, the defect's charge goes from +1 to 0. (+1/0) lies 3.96 eV above the valence-band top and 0.31 eV below the conduction-band bottom. No negative state was found to be stable in the gap (but no starting structure put a second electron into the first one's distortion).", "Counting from the valence-band top, the study from r²SCAN's energies, in the same gap, has (+1/0) at 3.81 eV. That study's energy at a charge of 0 isn't plain r²SCAN's, whose self-interaction tends to spread a carrier. The trapped electron's energy is taken from its orbital, as calculated in the same structure without that carrier.", "At a charge of +1, it has 1 Mg at 2.08 Å, 1 Nb at 2.23 Å and 4 Ba at 2.90 to 2.93 Å, where O had 1 Nb at 1.92 Å, 1 Mg at 2.12 Å and 4 Ba at 2.88 to 2.92 Å. At a charge of 0, with one unpaired electron and 72% of the atoms' spin on one Nb, it has 1 Mg at 2.05 Å, 1 Nb at 2.23 Å and 4 Ba at 2.88 to 2.93 Å, where O had 1 Nb at 1.92 Å, 1 Mg at 2.12 Å and 4 Ba at 2.88 to 2.92 Å.", "With self-interaction taken out, the study in r²SCAN traps an electron 0.46 eV from the conduction-band bottom, at a charge of 0. Methods can differ by half an eV or more on such a carrier, even on one structure.", "At a charge of −1 the extra electrons spread widely from each of the search's usual starting structures that settled in PBEsol, whose conduction band lies too low. So four distorted starting structures were relaxed again at a k-point where that band lies 0.11 eV higher. None gave a settled structure with those electrons localised in the gap. A DX centre isn't ruled out."]}, "run_times": {"this_property": ["Our DFT code, r²SCAN single point (15 atoms, 4×4×4 k-mesh): 8 s on 4 vCPUs (AMD EPYC).", "Our DFT code, HSE06 single point with band energies (15 atoms, 36 k-points, bands at 2 k-points): 39 s on 16 vCPUs (AMD EPYC).", "Our DFT code, r²SCAN single point with band energies (15 atoms, 100 k-points, bands at 4 k-points): 9 s on 4 vCPUs (AMD EPYC).", "Our DFT code, r²SCAN DFPT Γ-point phonons, permittivity and Born charges with their ground state (15 atoms, 4×4×4 k-mesh, further k-points of its own for the field's response): 44 s on 16 vCPUs (Intel Xeon).", "pydefect, finite-size charge corrections, 12 runs: 2 to 3 s each on 4 vCPUs, summing to 27 s.", "Its runs, timed or not, include those on the perfect crystal, and the semilocal search for the defect's structures."]}}